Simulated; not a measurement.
{"formula": "Ag2HgI4", "space_group": "I-4", "property": "Seebeck coefficient against doping and temperature", "of": {"carriers": "electrons"}, "method": {"name": "Boltzmann equation at a constant relaxation time, on r²SCAN's bands with spin–orbit coupling and without rVV10", "program": "The DFT code and BoltzTraP2 26.3.1", "known_error": "In our only tests with gaps over 1 eV in r²SCAN, on three oxides and TiCoSb, whose gaps reach 2.2 eV, it fell short of all 14 measured coefficients, typically by a third."}, "notes": ["BoltzTraP2 interpolated the bands from 108 k-points that symmetry leaves distinct, and misses further points near the edges by about 1 meV.", "Each mass is that of one parabolic band with as many electrons and the same conductivity or Seebeck coefficient.", "The values without an axis are for grains of all orientations side by side.", "While one sign of carrier conducts, the coefficient depends on how the relaxation time changes with energy, and not on its length. The second set of values has scattering in proportion to the density of states, which in doped crystals missed measurements by more, nearly always falling short, and sometimes had the wrong sign.", "Doping only moves the Fermi level in the static crystal's bands, which is crude at 10²¹ per cm³. Phonon drag and polarons are left out, and whether the crystal can be so doped or so heated isn't calculated.", "The remaining notes are on the crystal's structure and ground state.", "r²SCAN+rVV10 puts Cu's and Ag's filled d levels too high, so such a compound's gap is typically 1 to 2 eV too narrow, and can close.", "With spin–orbit coupling a gap in r²SCAN+rVV10 is usually too narrow, so it needn't be nearer the real one than the gap without."], "values": {"net_doping_per_cm3": [1e+18, 1e+19, 1e+20, 1e+21], "seebeck_coefficient_microvolt_per_K": {"300 K": [-319, -141, -45, -29], "600 K": [-419, -230, -102, -53], "900 K": [-501, -309, -158, -70]}, "seebeck_coefficient_with_scattering_by_density_of_states_microvolt_per_K": {"300 K": [-264, -95, 1, 20], "600 K": [-352, -163, -14, 55], "900 K": [-413, -219, -50, 62]}, "seebeck_coefficient_by_axis_microvolt_per_K": {"a": {"300 K": [-320, -142, -46, -36], "600 K": [-421, -232, -108, -64], "900 K": [-508, -316, -168, -82]}, "c": {"300 K": [-318, -140, -42, 6], "600 K": [-415, -225, -88, -4], "900 K": [-486, -293, -132, -17]}}, "conductivity_over_relaxation_time_1e18_per_ohm_m_s": {"300 K": [0.1, 0.96, 6.8, 28], "600 K": [0.087, 0.83, 6.1, 25], "900 K": [0.066, 0.64, 4.9, 21]}, "conductivity_over_relaxation_time_by_axis_1e18_per_ohm_m_s": {"a": {"300 K": [0.1, 0.99, 7.1, 34], "600 K": [0.09, 0.86, 6.4, 30], "900 K": [0.07, 0.67, 5.3, 26]}, "c": {"300 K": [0.095, 0.9, 6.2, 15], "600 K": [0.081, 0.77, 5.3, 13], "900 K": [0.059, 0.57, 4.1, 12]}}, "undoped_seebeck_coefficient_microvolt_per_K": {"900 K": -318}, "undoped_seebeck_coefficient_with_scattering_by_density_of_states_microvolt_per_K": {"900 K": -716}, "undoped_seebeck_coefficient_by_axis_microvolt_per_K": {"a": {"900 K": -350}, "c": {"900 K": -248}}, "undoped_conductivity_over_relaxation_time_1e18_per_ohm_m_s": {"900 K": 0.0011}, "undoped_conductivity_over_relaxation_time_by_axis_1e18_per_ohm_m_s": {"a": {"900 K": 0.0012}, "c": {"900 K": 0.0011}}, "undoped_carriers_of_each_sign_per_cm3": {"900 K": 1.2e+16}, "fermi_level_above_the_conduction_band_bottom_eV": {"300 K": [-0.03, 0.05, 0.24, 0.48], "600 K": [-0.12, 0.01, 0.21, 0.46], "900 K": [-0.25, -0.07, 0.15, 0.43]}, "conductivity_mass_in_electron_masses": {"300 K": [0.28, 0.29, 0.42, 1.0], "600 K": [0.33, 0.34, 0.46, 1.1], "900 K": [0.43, 0.44, 0.58, 1.3]}, "seebeck_mass_in_electron_masses": {"300 K": [0.26, 0.26, 0.32, 0.96], "600 K": [0.28, 0.29, 0.4, 0.89], "900 K": [0.35, 0.37, 0.47, 0.8]}, "highest_power_factor_over_relaxation_time_1e10_W_per_m_K2_s": {"300 K": 3.5, "600 K": 9.3, "900 K": 14}, "doping_at_that_power_factor_per_cm3": {"300 K": 4e+20, "600 K": 4e+20, "900 K": 4e+20}, "seebeck_coefficient_at_that_power_factor_microvolt_per_K": {"300 K": -45, "600 K": -76, "900 K": -109}, "with_a_coefficient_of_at_least_100_microvolt_per_K": {"highest_power_factor_over_relaxation_time_1e10_W_per_m_K2_s": {"300 K": 1.9, "600 K": 6.5}, "doping_at_that_power_factor_per_cm3": {"300 K": 1e+19, "600 K": 1e+20}, "seebeck_coefficient_at_that_power_factor_microvolt_per_K": {"300 K": -136, "600 K": -100}}, "gap_of_these_bands_eV": 1.34}, "structure": {"cell": {"a": 6.344, "c": 12.636}, "sites": [["Ag", "2a", 0, 0, 0], ["Ag", "2c", 0, 0.5, 0.25], ["Hg", "2b", 0, 0, 0.5], ["I", "8g", 0.23, 0.2703, 0.635]], "relaxed_in": "r²SCAN+rVV10", "starting_structure": "a measured one from the Crystallography Open Database"}, "ground_state": {"method": "r²SCAN+rVV10", "program": "dft", "energy_above_hull_meV_per_atom": 5, "magnetic_order": "none"}, "notes_on_the_results": {"notes": ["The bands have a gap of 1.34 eV, against a gap of 1.58 eV without spin–orbit coupling.", "Within 0.3 eV of their bottom, the conduction bands have minima at Γ (one valley).", "The undoped values hang on the gap, and the coefficient above all on the assumption that electrons and holes have the same relaxation time. At 900 K they hold only for a perfect crystal, since a real one's defects can outnumber so few carriers. At 300 and 600 K the gap is too wide for the sums to give them.", "The highest power factor is sought among the dopings of 10¹⁷ to 10²¹ per cm³ that give the coefficient the carriers' own sign, and leave the Fermi level within 0.5 eV of the gap. At 300 and 600 K its coefficient is under 100 μV/K in size, so the carriers' own conduction of heat would leave a poor thermoelectric."]}, "run_times": {"this_property": ["r²SCAN single point, 2 runs (7 atoms): 9 s (36 k-points) and 15 s (144 k-points) on 4 vCPUs (AMD EPYC).", "r²SCAN single point with band energies, 2 runs (7 atoms, 36 k-points): 9 s (bands at 3 k-points) and 19 s (bands at 49 k-points) on 4 vCPUs (AMD EPYC).", "r²SCAN+SOC single point with band energies, 3 runs (7 atoms, 36 k-points): from 17 s (bands at 26 k-points) to 27 s (bands at 65 k-points) on 16 vCPUs (AMD EPYC), summing to 67 s.", "BoltzTraP2, band interpolation and Boltzmann transport (7 atoms, 12 bands, 108 irreducible k-points): 5 s on 4 vCPUs (AMD EPYC).", "BoltzTraP2, band interpolation and search for valleys (7 atoms, 12 bands, 108 irreducible k-points): 3 s on 4 vCPUs (AMD EPYC).", "Together these used 22 vCPU-minutes."]}}